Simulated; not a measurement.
{"formula": "BaCo12B6", "space_group": "R-3m", "property": "relaxed structure and formation energy", "method": {"name": "r²SCAN", "program": "dft", "known_error": "On magnetic metals in our tests, it missed measured formation enthalpies by 0.08 eV per atom and volumes by 2% on average. Its competing phases and elements may have used any of our builds. Put on one zero, their energies agreed within 0.13 meV per atom in nine of ten, but about one magnetic run in fifty ended in another state."}, "notes": ["A learned potential took the relaxation's first steps, and DFT finished it. No distortion of lower symmetry was looked for, except any that an order of spins or orbitals brings, so the crystal may be unstable against one.", "The hull is built from a list of measured and predicted phases of these elements, in the same method. Most of those were relaxed by a learned potential and then loosely by DFT, which in a few left the potential's cell as it was.", "In our tests the cohesive energies of 22 transition metals missed by 0.4 eV per atom on average, and a compound carries its elements' errors in proportion.", "The states at the Fermi level are averaged over about 0.1 eV.", "A label such as Co1 counts that element's sites, in the structure's order.", "The formation energy is relative to bcc Ba, ferromagnetic fcc Co (lower in r²SCAN than its usual form) and α-rhombohedral B.", "Our list of phases has no other structure of this formula, so none was compared.", "r²SCAN puts the magnetic metals Cr, Fe and Co too low in energy beside many of their compounds, so one that has been made can seem unstable, most of all where that element is among its competing phases. In our tests, the formation energies of CoSb, Co₂P, Zr₂Co, HfCo₂, FeGe, FeSi and Cr₃Si lay about 0.1 to 0.2 eV per atom above measured ones, but those of Pt's alloys with Cr or Fe (CrPt₃, FePt, FePt₃ and Fe₃Pt) lay about as far below.", "r²SCAN can give a metal moments that are too large, or that the real one lacks, and can choose the wrong order."], "structure": {"cell": {"a": 9.502, "c": 7.466}, "sites": [["Ba", "3a", 0, 0, 0], ["Co", "18g", 0.3655, 0, 0.5], ["Co", "18h", 0.0936, 0.9064, 0.3749], ["B", "18h", 0.1449, 0.8551, 0.6272]], "relaxed_in": "r²SCAN", "before_relaxation": {"source": "a guess, made by putting other elements into another crystal's structure, and relaxing or resizing it with learned potentials", "space_group": "R-3m", "cell": {"a": 9.518, "c": 7.471}, "sites": [["Ba", "3a", 0, 0, 0], ["Co", "18g", 0.3653, 0, 0.5], ["Co", "18h", 0.0933, 0.9067, 0.3741], ["B", "18h", 0.1446, 0.8554, 0.6267]]}}, "values": {"formation_energy_eV_per_atom": -0.132, "energy_above_hull_meV_per_atom": 53, "cohesive_energy_eV_per_atom": 5.18, "band_gap_eV": 0.0, "states_at_fermi_level_per_eV_per_atom": 0.45, "unenhanced_sommerfeld_coefficient_mJ_per_K2_per_mol_of_atoms": 1.06, "density_g_per_cm3": 7.76, "volume_Å3_per_atom": 10.24, "magnetic_order": "ferromagnetic", "kind_of_order_is_decided_in_this_method": true, "net_moment_μB_per_formula_unit": 10.23, "dimensions_of_bonding": 3, "is_polar": false, "nearest_neighbours_Å": {"Co–B": 2.03, "Ba–B": 3.11}, "neighbours": {"Ba": "6 B at 3.11 Å and 18 Co (6 at 3.19 and 12 at 3.27 Å) [6 more B at 3.67 Å]", "Co1": "4 B (2 at 2.03 and 2 at 2.07 Å), 7 Co at 2.46 to 2.56 Å and 2 Ba at 3.27 Å", "Co2": "3 B (1 at 2.06 and 2 at 2.09 Å), 9 Co at 2.42 to 2.67 Å and 1 Ba at 3.19 Å", "B": "7 Co at 2.03 to 2.09 Å and 1 Ba at 3.11 Å [BCo₇Ba square antiprism]"}, "lowest_mixture_of_other_formulas": [{"formula": "Co", "share_of_atoms": 0.632}, {"formula": "BaB6", "space_group": "Pm-3m", "share_of_atoms": 0.368, "formation_energy_eV_per_atom": -0.503, "structure_is_from": "the Materials Project"}], "energy_above_that_mixture_meV_per_atom": 53}, "notes_on_the_results": {"notes": ["The relaxed crystal is itself among the listed phases, one built by analogy with a form of BaNi₁₂B₆."]}, "run_times": {"relaxation_and_ground_state": ["The learned potential PET-OMat, first guess at the structure, which DFT may not use (19 atoms): 11 s on 4 vCPUs (AMD EPYC).", "r²SCAN single point, 2 runs (19 atoms): 18 s (54 k-points, spin-polarised) and 26 s (208 k-points, light settings) on 4 vCPUs (Intel Xeon).", "r²SCAN single point, 15 runs (spin-polarised): from 11 s (19 atoms, 224 k-points, light settings) to 3.5 min (76 atoms, 128 k-points) on 16 vCPUs, summing to 12 min.", "r²SCAN relaxation, 4 runs (spin-polarised): from 23 s (19 atoms, 6×6×6 k-mesh, 6 steps) to 8.6 min (76 atoms, 50 k-points, 7 steps) on 16 vCPUs, summing to 12 min.", "r²SCAN single point (19 atoms, 208 k-points, spin-polarised, light settings): 1.9 min on 16 vCPUs (AMD EPYC).", "r²SCAN single point with band energies (19 atoms, 8×8×8 k-mesh, bands at 164 k-points, spin-polarised): 64 s on 16 vCPUs (Intel Xeon).", "Together these used 7.2 vCPU-hours."]}}